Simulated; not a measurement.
{"series": "Capture at the (0/-1) level of Re on a group-IV site, in several hosts", "what_changes": "the host", "about": "These values are gathered from the members' own records, and the series may have further members that aren't given here. A pair of members is compared in the methods that have both. The methods disagree on it if two put it in opposite orders, each by more than any stated margin, and it's otherwise too close to tell if one is within that margin. Signs are counted likewise. A percentage is null where the mean size is within the margin. Agreement between methods doesn't show that they're right.", "quantities": [{"quantity": "the level above the valence band, in eV", "methods_and_checks": ["DFT, in supercells of 120 to 224 sites, with the screened hybrid HSE06, r²SCAN with 1/ε∞ of exact exchange (DD-r²SCAN), the middle-range hybrid HISS and plain r²SCAN. Each has its own band edges and its own curves, along the line between the two charges' minima. A small v is a vacancy. HSE06's levels passed their lab check, missing 55 measured ones, mostly in Si, Ge and GaN, by 0.13 eV on average (10% of the gap), while HISS's and r²SCAN's failed it. HSE06's differences within a host missed by 0.14 eV, nearly their own mean size, its only three in oxides were about 0.4 eV too shallow, and no gate oxide or silicon nitride was checked."], "members": [{"member": "Re_Ge in germanium", "note": "It's outside the gap in r²SCAN.", "HSE06": 0.12, "DD-r²SCAN": 0.07, "HISS": 0.33}, {"member": "Re_Si in SiGe, ordered as zinc blende (the real alloy is random)", "HSE06": 0.45, "DD-r²SCAN": 0.43, "HISS": 0.69, "r²SCAN": 0.24}, {"member": "Re_Si in silicon", "HSE06": 0.47, "DD-r²SCAN": 0.44, "HISS": 0.76, "r²SCAN": 0.21}, {"member": "Re_Si in 4H-SiC", "note": "It lies on the hexagonal site of Si.", "HSE06": 2.64, "DD-r²SCAN": 2.82, "HISS": 3.04, "r²SCAN": 2.22}, {"member": "Re_C in diamond", "HSE06": 3.23, "DD-r²SCAN": 3.37, "HISS": 3.73, "r²SCAN": 2.66}]}, {"quantity": "the mean of the two charges' relaxation energies, in eV", "methods_and_checks": ["DFT, in supercells of 120 to 224 sites, with the screened hybrid HSE06, r²SCAN with 1/ε∞ of exact exchange (DD-r²SCAN), the middle-range hybrid HISS and plain r²SCAN. Each has its own band edges and its own curves, along the line between the two charges' minima. A small v is a vacancy. These missed their lab check: 20 in HSE06, mostly in GaN, were too large by 0.17 eV on average (53% of their mean), as an offset and not a factor, though changes within a host were good to 28%."], "members": [{"member": "Re_Ge in germanium"}, {"member": "Re_Si in SiGe, ordered as zinc blende (the real alloy is random)"}, {"member": "Re_Si in silicon", "HSE06": 0.06, "HISS": 0.06}, {"member": "Re_Si in 4H-SiC", "note": "It lies on the hexagonal site of Si.", "HSE06": 0.23, "DD-r²SCAN": 0.24, "r²SCAN": 0.21}, {"member": "Re_C in diamond", "HSE06": 0.03, "DD-r²SCAN": 0.03, "HISS": 0.03, "r²SCAN": 0.03}]}, {"quantity": "the classical barrier to capturing an electron, in eV, where the level is in the gap and the curves give one under 2.5", "methods_and_checks": ["DFT, in supercells of 120 to 224 sites, with the screened hybrid HSE06, r²SCAN with 1/ε∞ of exact exchange (DD-r²SCAN), the middle-range hybrid HISS and plain r²SCAN. Each has its own band edges and its own curves, along the line between the two charges' minima. A small v is a vacancy. These missed their lab check: half of 16 in HSE06 were 0.12 to 2.3 eV where the measured activation energy is under 0.09, so a high one doesn't show that the real capture is slow."], "members": [{"member": "Re_Ge in germanium"}, {"member": "Re_Si in SiGe, ordered as zinc blende (the real alloy is random)", "HSE06": 1.64, "DD-r²SCAN": 1.87, "HISS": 1.67, "r²SCAN": 1.32}, {"member": "Re_Si in silicon"}, {"member": "Re_Si in 4H-SiC", "note": "It lies on the hexagonal site of Si.", "HSE06": 0.09}, {"member": "Re_C in diamond", "note": "HSE06's is over 2.5."}]}, {"quantity": "the classical barrier to capturing a hole, in eV, where the level is in the gap and the curves give one under 2.5", "methods_and_checks": ["DFT, in supercells of 120 to 224 sites, with the screened hybrid HSE06, r²SCAN with 1/ε∞ of exact exchange (DD-r²SCAN), the middle-range hybrid HISS and plain r²SCAN. Each has its own band edges and its own curves, along the line between the two charges' minima. A small v is a vacancy. These missed their lab check: half of 16 in HSE06 were 0.12 to 2.3 eV where the measured activation energy is under 0.09, so a high one doesn't show that the real capture is slow."], "members": [{"member": "Re_Ge in germanium", "note": "HSE06's and DD-r²SCAN's rest on an extended curve.", "HSE06": 0.02, "DD-r²SCAN": 0.0}, {"member": "Re_Si in SiGe, ordered as zinc blende (the real alloy is random)", "note": "HSE06's, DD-r²SCAN's, HISS's and r²SCAN's rest on an extended curve."}, {"member": "Re_Si in silicon", "note": "HSE06's, DD-r²SCAN's, HISS's and r²SCAN's rest on an extended curve."}, {"member": "Re_Si in 4H-SiC", "note": "It lies on the hexagonal site of Si. HSE06's is over 2.5."}, {"member": "Re_C in diamond", "note": "HSE06's is over 2.5."}]}]}